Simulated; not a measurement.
{"material": "amorphous SiO₂/largely crystalline HfO₂ with an oxide layer of 75% Tb and 25% Y", "family": "dipole layers between amorphous silica and largely crystalline hafnia", "design": {"dopant": "Tb", "codopant": "Y", "share": 25}, "added_cations_1e14_per_cm2": {"Tb": 5.44, "Y": 1.81}, "method": "Learned potentials made this structure. NEP89 quenched the two films, and PET-MAD relaxed them, and then, with every mass set to 25 u, melted the middle of the stack at 5000 K, held it at 3200 K for 4.5 ps, cooled it to 1400 K in 9 ps and then to 100 K, and relaxed it. r²SCAN in our DFT code at 500 eV (PAW, Γ point, dipole correction) then relaxed it for up to 12 steps, towards 0.12 eV/Å. Atoms tagged 0 stayed where the potentials put them, and those tagged 2 moved as one body. The undoped stacks' and crystalline oxides' values were calculated beforehand in our DFT code, with the same PAW files. A threshold shift is the vacuum step of a blank, which is the same stack with a layer of HfO₂, less this stack's. The learned potential is poor for open 4f shells, so it melted Y in place of Tb, and only the DFT relaxation tells the two apart. There Tb is trivalent, with its 4f electrons held in the core, so their levels are left out of the gap.", "check_against_measurements": "This method missed its check: for six elements, differences between mean shifts were 0.32 V off, where 0.25 was allowed and predicting no change gives 0.44. That supports a large change's direction, and not its size. The other quantities are unchecked. No measured shift was compared for Tb. Measured with Y alone, in other stacks: −0.14 V for 0.1 nm of its oxide, and −0.22 V for 0.7 nm (Zheng et al., IEEE Transactions on Electron Devices, 2022).", "limits": "There is no silicon channel, gate metal or fixed charge, and the layer was put at the interface by hand. The potentials have no explicit long-range electrostatics. PET-MAD's energies favour large dipoles more than r²SCAN's do, so it probably exaggerates differences between layers. The slab's free faces can set its gap. The melt's height is fixed by an assumed volume for each oxide, which the added thickness mostly repeats.", "note": "This is one small glass. Its step scatters from glass to glass by 0.6 to 1.2 V, depending on the layer, so only the mean of many is a prediction. A state's shares are as our DFT code divides it among the atoms, and another division would give other shares.", "caution": "Some of these results are doubtful; see the notes after them.", "zero_of_the_shifts": "The blank only adds HfO₂ to HfO₂, which should shift nothing, yet its vacuum step lies 0.26 ± 0.05 V from that of the stack with no layer, for an unknown cause. So the zero of these shifts is unsure by about that much, and those from the blank were mostly more negative than the measured ones.", "threshold_shift_of_all_cells_V": {"mean": -0.45, "standard_error": 0.07, "cells": 126, "mean_from_the_stack_with_no_layer": -0.193}, "r2SCAN": {"vacuum_step_hafnia_less_silica_eV": 0.159, "slab_gap_eV": 3.706, "highest_filled_state_shares": {"O": 0.95, "Si": 0.0, "Hf": 0.05, "Y": 0.0, "Tb": 0.0}, "lowest_empty_state_shares": {"O": 0.61, "Si": 0.37, "Hf": 0.0, "Y": 0.0, "Tb": 0.02}, "threshold_shift_V": -1.125, "largest_force_left_eV_per_angstrom": 0.046, "dopants": {"Tb": {"effective_coordination_number": 4.84, "oxygen_bond_angstrom": 2.24, "share_of_its_oxygens_on_Si": 0.36, "share_of_its_oxygens_on_Hf": 0.55}, "Y": {"effective_coordination_number": 4.69, "oxygen_bond_angstrom": 2.236, "share_of_its_oxygens_on_Si": 0.2, "share_of_its_oxygens_on_Hf": 0.7}}, "Si_O_Si_bridges": 44, "oxygens_on_one_Si": 8, "O_O_bonds": 0}, "HSE06_on_that_structure": {"vacuum_step_hafnia_less_silica_eV": 0.091, "slab_gap_eV": 4.683}, "structure_from_the_learned_potentials": {"cell_angstrom": [10.5, 10.5, 29.0], "elements": "O Si Si Si O O O Si O O O O O O O Si O O Si Si O O Si O O Si O O Si O Si O Si O Si O O O Si O O O O O Si Si O O O Si O O O O Si O O Si O O O O O Si O Si O Si Si Si O O O O Hf O O O Hf Hf O Hf O Hf Hf O O Hf O O O O Hf O O O O Hf Hf O O O Hf O O Hf O O O O Hf O Hf Hf O O Hf Hf Hf O O O O O O O O O Hf O O Hf Hf Hf Hf O O O O Hf O O O O O O O O O O O O Y O Tb Tb Tb Tb Tb O O Y O Tb", "tags": "00010101100101010011101101110001011110000001000010010101011110101100010112121211111222221212111212222222112122211212121121221211112122121122211111111111111111111111", "positions_angstrom": [[7.743, 0.365, 5.491], [9.655, 6.299, 8.11], [7.18, 1.645, 6.366], [6.504, 3.66, 12.35], [1.966, 5.513, 5.693], [2.691, 3.831, 9.668], [10.245, 7.582, 7.325], [2.194, 9.166, 10.276], [9.981, 9.834, 9.216], [6.762, 8.245, 5.297], [7.498, 1.3, 7.944], [9.78, 1.518, 10.78], [8.402, 5.485, 7.459], [5.748, 9.889, 12.272], [0.429, 5.288, 8.031], [9.007, 1.837, 12.251], [3.124, 0.401, 6.718], [3.268, 7.054, 7.455], [8.927, 8.802, 9.92], [2.412, 4.327, 11.203], [7.965, 3.035, 11.929], [9.973, 4.476, 5.74], [5.004, 5.924, 11.133], [3.932, 8.809, 13.784], [5.882, 6.712, 7.284], [9.323, 8.365, 12.953], [6.207, 4.869, 11.234], [7.459, 9.637, 9.876], [1.796, 0.036, 7.587], [5.55, 1.588, 6.167], [4.544, 6.226, 8.042], [1.436, 7.87, 10.882], [3.195, 3.532, 8.134], [9.082, 7.217, 9.423], [1.025, 6.753, 12.086], [5.361, 2.507, 12.265], [1.122, 5.305, 11.35], [1.057, 1.199, 8.482], [6.973, 10.341, 8.493], [4.412, 6.795, 5.157], [4.245, 4.676, 7.66], [9.366, 8.758, 5.305], [4.045, 2.17, 8.243], [2.296, 3.054, 12.176], [7.913, 9.271, 5.886], [8.308, 4.665, 6.062], [7.144, 5.593, 5.258], [2.264, 9.379, 8.633], [10.089, 2.15, 13.382], [2.872, 6.86, 5.878], [5.365, 10.351, 8.135], [4.723, 6.425, 9.617], [7.734, 9.245, 7.534], [5.224, 7.281, 11.99], [6.051, 6.814, 5.672], [1.503, 0.09, 10.776], [7.751, 3.126, 6.036], [7.01, 9.986, 13.322], [6.449, 10.266, 14.802], [3.633, 9.304, 11.082], [7.752, 8.482, 13.415], [1.903, 3.441, 7.122], [6.553, 4.354, 13.798], [0.908, 4.65, 6.599], [9.341, 9.006, 11.469], [4.598, 8.722, 12.339], [0.64, 10.018, 6.616], [0.274, 8.526, 6.125], [4.538, 0.976, 7.285], [0.241, 0.644, 9.833], [1.712, 7.989, 5.487], [8.071, 0.579, 12.786], [6.041, 5.886, 18.146], [2.18, 5.791, 22.021], [10.395, 2.139, 19.711], [10.153, 2.296, 21.815], [0.34, 8.904, 17.83], [2.181, 9.291, 22.024], [4.577, 2.475, 19.641], [4.605, 5.911, 19.6], [3.424, 4.203, 19.721], [10.161, 5.931, 19.7], [3.211, 9.379, 17.984], [3.647, 9.29, 23.422], [6.311, 0.547, 22.32], [7.426, 2.298, 22.022], [4.898, 5.796, 21.838], [6.311, 7.545, 22.32], [1.424, 0.6, 15.907], [4.942, 0.544, 23.794], [8.61, 2.688, 18.869], [7.757, 4.047, 23.838], [10.028, 9.285, 19.705], [6.031, 4.077, 20.129], [0.573, 4.074, 20.135], [7.424, 9.296, 22.025], [3.625, 2.689, 17.742], [3.646, 2.29, 23.422], [8.903, 2.295, 23.402], [10.196, 7.545, 23.769], [7.755, 0.548, 23.837], [10.152, 5.794, 21.815], [3.646, 5.79, 23.42], [4.898, 9.296, 21.839], [0.907, 7.599, 20.097], [2.683, 0.858, 17.522], [2.498, 7.54, 23.838], [8.879, 7.557, 19.987], [2.499, 4.04, 23.838], [4.942, 7.542, 23.795], [1.067, 0.54, 22.303], [5.834, 8.991, 18.069], [2.05, 7.646, 18.155], [1.067, 4.04, 22.3], [3.622, 0.733, 19.53], [2.498, 0.54, 23.843], [7.192, 4.078, 18.396], [8.903, 5.794, 23.402], [2.169, 4.168, 17.914], [0.846, 5.857, 18.076], [10.197, 4.042, 23.771], [6.939, 3.882, 16.446], [10.194, 0.545, 23.77], [4.942, 4.044, 23.796], [6.037, 7.528, 20.198], [4.899, 2.297, 21.839], [6.098, 0.42, 20.186], [8.348, 9.381, 18.437], [4.611, 9.373, 19.64], [3.496, 7.602, 19.729], [2.181, 2.289, 22.024], [7.378, 7.493, 18.578], [1.066, 7.541, 22.3], [8.902, 9.294, 23.402], [7.552, 0.78, 18.787], [7.426, 5.796, 22.023], [7.872, 7.567, 16.506], [9.025, 0.576, 20.077], [7.757, 7.545, 23.837], [6.311, 4.046, 22.321], [10.152, 9.295, 21.815], [2.104, 4.123, 15.817], [8.544, 5.544, 18.58], [2.618, 0.763, 13.502], [3.665, 5.231, 11.714], [7.902, 0.784, 16.765], [3.34, 5.944, 17.738], [5.034, 6.773, 15.388], [4.279, 0.608, 16.263], [1.124, 2.334, 18.113], [0.94, 0.419, 20.158], [1.936, 6.974, 13.383], [3.025, 6.094, 15.172], [9.972, 6.905, 12.624], [4.829, 8.936, 16.086], [3.654, 1.324, 11.83], [9.06, 9.402, 16.337], [1.86, 9.414, 14.461], [6.863, 5.792, 15.413], [10.148, 9.083, 14.158], [2.418, 7.942, 16.061], [6.137, 1.8, 15.98], [6.081, 2.193, 18.254], [1.442, 2.346, 14.386]]}, "structure_after_r2SCAN": {"cell_angstrom": [10.5, 10.5, 29.0], "elements": "O Si Si Si O O O Si O O O O O O O Si O O Si Si O O Si O O Si O O Si O Si O Si O Si O O O Si O O O O O Si Si O O O Si O O O O Si O O Si O O O O O Si O Si O Si Si Si O O O O Hf O O O Hf Hf O Hf O Hf Hf O O Hf O O O O Hf O O O O Hf Hf O O O Hf O O Hf O O O O Hf O Hf Hf O O Hf Hf Hf O O O O O O O O O Hf O O Hf Hf Hf Hf O O O O Hf O O O O O O O O O O O O Y O Tb Tb Tb Tb Tb O O Y O Tb", "tags": "00010101100101010011101101110001011110000001000010010101011110101100010112121211111222221212111212222222112122211212121121221211112122121122211111111111111111111111", "positions_angstrom": [[7.743, 0.365, 5.491], [9.655, 6.299, 8.11], [7.18, 1.645, 6.366], [6.56, 3.687, 12.141], [1.966, 5.513, 5.693], [2.728, 3.843, 9.656], [10.245, 7.582, 7.325], [2.184, 9.108, 10.243], [9.949, 9.853, 9.092], [6.762, 8.245, 5.297], [7.498, 1.3, 7.944], [9.809, 1.557, 10.666], [8.402, 5.485, 7.459], [5.806, 9.904, 12.009], [0.429, 5.288, 8.031], [9.063, 1.894, 12.127], [3.124, 0.401, 6.718], [3.268, 7.054, 7.455], [8.937, 8.808, 9.829], [2.476, 4.316, 11.199], [8.05, 3.108, 11.781], [9.973, 4.476, 5.74], [5.051, 5.902, 11.055], [4.044, 8.779, 13.565], [5.882, 6.712, 7.284], [9.367, 8.349, 12.781], [6.204, 4.796, 10.936], [7.465, 9.625, 9.857], [1.796, 0.036, 7.587], [5.55, 1.588, 6.167], [4.544, 6.226, 8.042], [1.428, 7.787, 10.764], [3.195, 3.532, 8.134], [9.059, 7.208, 9.392], [1.019, 6.711, 11.994], [5.482, 2.474, 12.124], [1.156, 5.244, 11.314], [1.057, 1.199, 8.482], [6.973, 10.341, 8.493], [4.412, 6.795, 5.157], [4.245, 4.676, 7.66], [9.366, 8.758, 5.305], [4.045, 2.17, 8.243], [2.403, 3.024, 12.129], [7.913, 9.271, 5.886], [8.308, 4.665, 6.062], [7.144, 5.593, 5.258], [2.264, 9.379, 8.633], [10.134, 2.177, 13.265], [2.872, 6.86, 5.878], [5.365, 10.351, 8.135], [4.642, 6.471, 9.597], [7.734, 9.245, 7.534], [5.391, 7.266, 11.851], [6.051, 6.814, 5.672], [1.454, -0.003, 10.762], [7.751, 3.126, 6.036], [7.061, 10.017, 13.076], [6.455, 10.3, 14.517], [3.659, 9.227, 10.942], [7.795, 8.518, 13.183], [1.903, 3.441, 7.122], [6.534, 4.508, 13.503], [0.908, 4.65, 6.599], [9.46, 9.028, 11.329], [4.705, 8.696, 12.138], [0.64, 10.018, 6.616], [0.274, 8.526, 6.125], [4.538, 0.976, 7.285], [0.238, 0.602, 9.796], [1.712, 7.989, 5.487], [8.113, 0.623, 12.576], [6.334, 5.882, 17.676], [2.498, 5.785, 21.608], [10.642, 2.135, 19.312], [10.471, 2.29, 21.402], [0.607, 8.884, 17.485], [2.499, 9.286, 21.611], [4.85, 2.475, 19.28], [4.914, 5.894, 19.197], [3.71, 4.209, 19.407], [10.428, 5.931, 19.298], [3.463, 9.371, 17.681], [3.964, 9.284, 23.009], [6.629, 0.541, 21.907], [7.744, 2.292, 21.609], [5.216, 5.79, 21.425], [6.629, 7.539, 21.907], [1.479, 0.483, 15.706], [5.259, 0.538, 23.381], [8.876, 2.674, 18.448], [8.075, 4.041, 23.426], [10.297, 9.29, 19.326], [6.324, 4.087, 19.711], [0.905, 4.07, 19.671], [7.741, 9.291, 21.612], [3.824, 2.674, 17.456], [3.964, 2.284, 23.009], [9.221, 2.29, 22.99], [10.514, 7.54, 23.356], [8.073, 0.542, 23.424], [10.47, 5.789, 21.402], [3.963, 5.784, 23.007], [5.216, 9.29, 21.426], [1.193, 7.589, 19.715], [2.857, 0.835, 17.273], [2.816, 7.534, 23.425], [9.168, 7.546, 19.587], [2.816, 4.035, 23.425], [5.26, 7.536, 23.382], [1.385, 0.535, 21.89], [6.108, 9.008, 17.707], [2.33, 7.621, 17.845], [1.384, 4.034, 21.887], [3.904, 0.727, 19.203], [2.816, 0.534, 23.43], [7.472, 4.054, 17.978], [9.221, 5.788, 22.989], [2.389, 4.158, 17.662], [1.098, 5.882, 17.674], [10.515, 4.036, 23.358], [7.207, 3.826, 16.043], [10.512, 0.539, 23.357], [5.26, 4.038, 23.383], [6.338, 7.497, 19.787], [5.217, 2.291, 21.426], [6.384, 0.417, 19.793], [8.604, 9.393, 18.103], [4.895, 9.366, 19.278], [3.802, 7.575, 19.378], [2.499, 2.283, 21.611], [7.671, 7.498, 18.184], [1.384, 7.536, 21.887], [9.22, 9.289, 22.989], [7.812, 0.784, 18.398], [7.743, 5.79, 21.61], [8.184, 7.595, 16.149], [9.299, 0.587, 19.694], [8.074, 7.539, 23.424], [6.629, 4.04, 21.908], [10.47, 9.289, 21.402], [2.316, 4.101, 15.546], [8.815, 5.519, 18.196], [2.735, 0.735, 13.352], [3.722, 5.244, 11.717], [8.1, 0.773, 16.376], [3.602, 5.903, 17.41], [5.219, 6.804, 15.093], [4.352, 0.648, 15.936], [1.315, 2.338, 17.681], [1.235, 0.427, 19.698], [1.94, 6.99, 13.26], [3.244, 6.045, 14.905], [9.947, 6.857, 12.474], [4.963, 8.947, 15.792], [3.761, 1.298, 11.694], [9.383, 9.466, 16.031], [1.977, 9.354, 14.243], [7.059, 5.845, 15.17], [10.256, 9.077, 13.904], [2.685, 7.922, 15.788], [6.279, 1.8, 15.647], [6.322, 2.186, 17.87], [1.522, 2.307, 14.304]]}, "notes_on_the_results": {"known_limit": "Where our DFT code holds a lanthanide's 4f shell in the core, it uses pslibrary's PAW files with an added f projector. That projector was set by agreement with VASP, so a repeat in VASP isn't wholly independent. "}, "run_times": ["melt and quench of 2 cells with the learned potential PET-MAD, 64 runs (164 atoms): 2,499 to 4,549 s each on 4 vCPUs (AMD EPYC, Intel Xeon).", "r²SCAN relaxation in our DFT code, 127 runs (164 atoms): 147 to 1,082 s each on 16 vCPUs (AMD EPYC, Intel Xeon).", "HSE06 single point in our DFT code, 4 runs (164 atoms): 562 to 1,181 s each on 16 vCPUs (AMD EPYC, Intel Xeon)."]}